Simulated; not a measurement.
{"formula": "KSb", "space_group": "P2_1/c", "property": "the gap and the moments in a hybrid functional", "method": {"name": "a hybrid functional, starting from the crystal as relaxed in r²SCAN+rVV10", "program": "dft", "settings": {"hybrid": "PBE0"}, "run_in": "PBE0", "as_run": ["The DFT code calculated the crystal as relaxed in r²SCAN+rVV10, with no atom moved, in PBE0, which has 25% exact exchange at every range, with the rest of exchange and correlation from PBE."], "in_general": "Bands and any moments are made self-consistent in the hybrid from the ground state's magnetic order, with atoms held and without spin–orbit coupling. The less a crystal screens, the more exact exchange it needs. In our tests against 125 nonmagnetic solids' measured gaps, HSE06 was mostly nearer where PBE0 gave under 5 eV, which averaged 0.5 too wide. PBE0 was nearer above. Beyond 6.5 eV both fell short. The DFT code gives the levels and the moments, and our own scripts find the band edges among them."}, "notes": ["The DFT code calculated the crystal as relaxed in r²SCAN+rVV10, with no atom moved, in PBE0, which has 25% exact exchange at every range, with the rest of exchange and correlation from PBE."], "structure": {"cell": {"a": 7.149, "b": 6.932, "c": 13.352, "beta": 115.02}, "sites": [["K", "4e", 0.2205, 0.0992, 0.3313], ["K", "4e", 0.2403, 0.6675, 0.5325], ["Sb", "4e", 0.3175, 0.1677, 0.6217], ["Sb", "4e", 0.3207, 0.5995, 0.2869]], "relaxed_in": "r²SCAN+rVV10", "starting_structure": "a measured one from the Crystallography Open Database"}, "values": {"band_gap_by_PBE0_in_eV": 1.86}, "notes_on_the_results": {"notes": ["Band gap (PBE0): 1.86 eV, indirect, from a point near k = (0.12, 0, 0.25) to a point near k = (0.25, 0, −0.06). At their nearest, the two edges' k-points lie 0.15 Å⁻¹ apart. The least direct gap is 1.88 eV, at a point near k = (0.23, 0, −0.01). r²SCAN+rVV10's own gap is 0.94 eV, and its least direct gap is 0.96 eV. Here k is in the reciprocal axes of the conventional cell."]}, "run_times": {"this_calculation": ["PBE0 single point (16 atoms, 24 k-points): 21 s on 32 vCPUs (AMD EPYC).", "PBE0 single point with band energies (16 atoms, 24 k-points, bands at 6 k-points): 41 s on 32 vCPUs (AMD EPYC).", "Together these used 33 vCPU-minutes."]}}